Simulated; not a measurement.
{"formula": "Sb2(HPO3)3", "space_group": "P-1", "property": "electric field gradients and quadrupole couplings", "method": {"name": "r²SCAN", "program": "dft", "known_error": "In our tests on 74 crystals, 83 quadrupole couplings of various elements lay typically 10% from the measured ones, and within 25% four times in five, though small ones can be far off."}, "notes": ["The gradients are for atoms at rest. Vzz is the tensor's principal value of largest size. A coupling is the size of eQVzz/h, for the isotope's tabulated quadrupole moment Q (Stone, IAEA, INDC(NDS)-0833, 2021). A site's number counts its element's sites in the structure's order.", "Spin–orbit coupling is left out, which can move the gradients at and beside Sb. In our tests it moved some heavy elements' by next to nothing, and Bi's in Bi₂Se₃ by over half.", "Our tests had no ²H. Where water or a CH₃, NH₃ or NH₄ group turns, a measured coupling is an average, and can be far smaller.", "The remaining notes are on the crystal's structure and ground state.", "The gap in r²SCAN is typically 20 to 30% too narrow, by our tests."], "caution": "Some of these results are doubtful; see the notes after them.", "structure": {"cell": {"a": 7.391, "b": 8.386, "c": 9.212, "alpha": 66.65, "beta": 80.17, "gamma": 67.88}, "sites": [["Sb", "2i", 0.002, 0.4983, 0.2289], ["Sb", "2i", 0.319, 0.845, 0.9145], ["H", "2i", 0.1642, 0.0146, 0.2726], ["H", "2i", 0.4278, 0.1618, 0.5131], ["H", "2i", 0.494, 0.488, 0.3883], ["P", "2i", 0.2312, 0.2203, 0.5591], ["P", "2i", 0.2436, 0.1158, 0.1347], ["P", "2i", 0.4428, 0.5037, 0.7655], ["O", "2i", 0.1131, 0.2652, 0.4151], ["O", "2i", 0.1308, 0.3223, 0.0935], ["O", "2i", 0.1881, 0.0609, 0.6946], ["O", "2i", 0.1934, 0.393, 0.5945], ["O", "2i", 0.2186, 0.0664, -0.0015], ["O", "2i", 0.2163, 0.5902, 0.7634], ["O", "2i", 0.457, 0.061, 0.1762], ["O", "2i", 0.4775, 0.3772, 0.1935], ["O", "2i", 0.4901, 0.7, 0.1289]], "relaxed_in": "r²SCAN", "starting_structure": "a measured one from the Crystallography Open Database"}, "values": {"sites": {"Sb1": {"Vzz_1e21_V_per_m2": -32.9, "asymmetry": 0.14, "Vzz_axis": "at 38° to its shortest bond (to O)", "isotope": "121Sb", "quadrupole_coupling_size_MHz": 432, "highest_NQR_line_MHz": 129}, "Sb2": {"Vzz_1e21_V_per_m2": -29.4, "asymmetry": 0.09, "Vzz_axis": "at 16° to its shortest bond (to O)", "isotope": "121Sb", "quadrupole_coupling_size_MHz": 386, "highest_NQR_line_MHz": 116}, "H1": {"Vzz_1e21_V_per_m2": 1.71, "asymmetry": 0.01, "isotope": "2H", "quadrupole_coupling_size_MHz": 0.118, "highest_NQR_line_MHz": 0.089}, "H2": {"Vzz_1e21_V_per_m2": 1.74, "asymmetry": 0.03, "isotope": "2H", "quadrupole_coupling_size_MHz": 0.12, "highest_NQR_line_MHz": 0.091}, "H3": {"Vzz_1e21_V_per_m2": 1.73, "asymmetry": 0.01, "isotope": "2H", "quadrupole_coupling_size_MHz": 0.119, "highest_NQR_line_MHz": 0.09}, "P1": {"Vzz_1e21_V_per_m2": 3.07, "asymmetry": 0.88}, "P2": {"Vzz_1e21_V_per_m2": -3.35, "asymmetry": 0.45}, "P3": {"Vzz_1e21_V_per_m2": 3.26, "asymmetry": 0.81}, "O1": {"Vzz_1e21_V_per_m2": 11.0, "asymmetry": 0.4, "isotope": "17O", "quadrupole_coupling_size_MHz": 6.78, "highest_NQR_line_MHz": 1.97}, "O2": {"Vzz_1e21_V_per_m2": 9.58, "asymmetry": 0.5, "isotope": "17O", "quadrupole_coupling_size_MHz": 5.93, "highest_NQR_line_MHz": 1.7}, "O3": {"Vzz_1e21_V_per_m2": 9.62, "asymmetry": 0.2, "isotope": "17O", "quadrupole_coupling_size_MHz": 5.95, "highest_NQR_line_MHz": 1.77}, "O4": {"Vzz_1e21_V_per_m2": 8.77, "asymmetry": 0.34, "isotope": "17O", "quadrupole_coupling_size_MHz": 5.43, "highest_NQR_line_MHz": 1.59}, "O5": {"Vzz_1e21_V_per_m2": 10.3, "asymmetry": 0.21, "isotope": "17O", "quadrupole_coupling_size_MHz": 6.36, "highest_NQR_line_MHz": 1.89}, "O6": {"Vzz_1e21_V_per_m2": 11.3, "asymmetry": 0.4, "isotope": "17O", "quadrupole_coupling_size_MHz": 6.97, "highest_NQR_line_MHz": 2.03}, "O7": {"Vzz_1e21_V_per_m2": 11.6, "asymmetry": 0.4, "isotope": "17O", "quadrupole_coupling_size_MHz": 7.17, "highest_NQR_line_MHz": 2.09}, "O8": {"Vzz_1e21_V_per_m2": 7.69, "asymmetry": 0.46, "isotope": "17O", "quadrupole_coupling_size_MHz": 4.76, "highest_NQR_line_MHz": 1.38}, "O9": {"Vzz_1e21_V_per_m2": 8.91, "asymmetry": 0.29, "isotope": "17O", "quadrupole_coupling_size_MHz": 5.52, "highest_NQR_line_MHz": 1.63}}}, "ground_state": {"method": "r²SCAN", "program": "dft", "energy_above_hull_meV_per_atom": 48, "magnetic_order": "none"}, "notes_on_the_results": {"notes": ["By Löwdin's projections, Sb1's p orbital along the axis of Vzz holds 0.75 electrons, and the two across it 0.48 each on average; Sb2's p orbital along the axis of Vzz holds 0.72 electrons, and the two across it 0.48 each on average. These counts move charge from anions to cations, so they compare only between sites with like neighbours, and to about 0.03 electron. In our tests such counts followed large changes of a gradient, but not always those of about 10%.", "Where the asymmetry is near 1, Vzz's sign and axis say little."]}, "run_times": {"this_property": ["r²SCAN single point with electric field gradients (34 atoms, 100 k-points): 47 s on 16 vCPUs (Intel Xeon).", "r²SCAN single point (34 atoms, 100 k-points): 45 s on 16 vCPUs (AMD EPYC).", "Together these used 25 vCPU-minutes."]}}